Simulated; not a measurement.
{"formula": "V8N", "space_group": "P4_2/mnm", "property": "vacancy", "of": {"defect": "N vacancy", "charge": 0}, "method": {"name": "r²SCAN supercell, relaxed in a fixed cell", "program": "dft", "known_error": "In 25 pure metals the vacancy's energy was 0.3 eV from the measured one on average and up to 1.1 eV off; no alloy or metallic compound was checked, and of magnetic compounds only two oxides, whose O vacancies were 0.3 and 0.9 eV too high."}, "notes": ["It is in a supercell of 72 atoms that repeats every 10.5 Å.", "In the compound the chemical potential of N is at most its element's, and wherever it is lower, the vacancy costs less by as much."], "structure": {"cell": {"a": 8.679, "c": 2.959}, "sites": [["V", "4f", 0.1569, 0.1569, 0], ["V", "4f", 0.3876, 0.3876, 0], ["V", "8i", 0.1148, 0.6269, 0], ["N", "2a", 0, 0, 0]], "relaxed_in": "r²SCAN", "starting_structure": "a calculated one from the Materials Project"}, "values": {"formation_energy_with_its_atom_put_in_its_element_eV": 3.74, "the_same_with_no_atom_moved_eV": 4.32, "element_as": "N₂ molecules", "change_of_net_moment_muB": 0.1}, "ground_state": {"method": "r²SCAN", "program": "dft", "energy_above_hull_meV_per_atom": 0, "magnetic_order": "none"}, "notes_on_the_results": {"notes": ["Relaxing moves the nearest atoms: 6 V by between 0.32 Å inwards and 0.06 Å outwards. The only distance that shortens by 0.4 Å or more, to under 3.6 Å, is V–V, from 3.85 to 3.22 Å.", "A learned potential (PET-OMat) gave DFT its first guess, and found no other low minimum by pushing the atoms around this vacancy. From the undistorted crystal, DFT reached the same energy."]}, "run_times": {"this_property": ["The learned potential PET-OMat, relaxations of a supercell with a vacancy (71 atoms, 1 defect position): 39 s on 16 vCPUs (AMD EPYC).", "r²SCAN relaxation in a fixed cell, 5 runs (3×3×3 k-mesh): from 2.5 min (72 atoms, 4 steps) to 24 min (71 atoms, spin-polarised, 3 steps) on 16 vCPUs, summing to 45 min.", "r²SCAN single point, 9 runs: from 14 s (18 atoms, 768 k-points) to 1.7 h (71 atoms, 192 k-points, spin-polarised) on 16 vCPUs, summing to 4.2 h.", "r²SCAN single point (18 atoms, 108 k-points): 16 s on 4 vCPUs (Intel Xeon).", "Together these used 80 vCPU-hours.", "Its runs, timed or not, include those on the perfect crystal, but not any shared ones behind its element's energy."]}}